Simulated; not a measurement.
{"material": "amorphous SiO₂/largely crystalline HfO₂ with an oxide layer of 50% Dy and 50% Mg", "family": "dipole layers between amorphous silica and largely crystalline hafnia", "design": {"dopant": "Mg", "codopant": "Dy", "share": 50}, "added_cations_1e14_per_cm2": {"Dy": 3.63, "Mg": 3.63}, "method": "Learned potentials made this structure. NEP89 quenched the two films, and PET-MAD relaxed them, and then, with every mass set to 25 u, melted the middle of the stack at 5000 K, held it at 3200 K for 4.5 ps, cooled it to 1400 K in 9 ps and then to 100 K, and relaxed it. r²SCAN in our DFT code at 500 eV (PAW, Γ point, dipole correction) then relaxed it for up to 12 steps, towards 0.12 eV/Å. Atoms tagged 0 stayed where the potentials put them, and those tagged 2 moved as one body. The undoped stacks' and crystalline oxides' values were calculated beforehand in our DFT code, with the same PAW files. A threshold shift is the vacuum step of a blank, which is the same stack with a layer of HfO₂, less this stack's. The learned potential is poor for open 4f shells, so it melted Y in place of Dy, and only the DFT relaxation tells the two apart. There Dy is trivalent, with its 4f electrons held in the core, so their levels are left out of the gap.", "check_against_measurements": "This method missed its check: for six elements, differences between mean shifts were 0.32 V off, where 0.25 was allowed and predicting no change gives 0.44. That supports a large change's direction, and not its size. The other quantities are unchecked. Measured with Dy alone, in other stacks: about −0.25 V from a 1 nm cap, of which an unknown share reached the interface (Van Elshocht et al., Journal of Vacuum Science and Technology B 27, 209, 2009).", "limits": "There is no silicon channel, gate metal or fixed charge, and the layer was put at the interface by hand. The potentials have no explicit long-range electrostatics. PET-MAD's energies favour large dipoles more than r²SCAN's do, so it probably exaggerates differences between layers. The slab's free faces can set its gap. The melt's height is fixed by an assumed volume for each oxide, which the added thickness mostly repeats.", "note": "This is one small glass. Its step scatters from glass to glass by 0.6 to 1.2 V, depending on the layer, so only the mean of many is a prediction. A state's shares are as our DFT code divides it among the atoms, and another division would give other shares.", "caution": "Some of these results are doubtful; see the notes after them.", "zero_of_the_shifts": "The blank only adds HfO₂ to HfO₂, which should shift nothing, yet its vacuum step lies 0.26 ± 0.05 V from that of the stack with no layer, for an unknown cause. So the zero of these shifts is unsure by about that much, and those from the blank were mostly more negative than the measured ones.", "threshold_shift_of_all_cells_V": {"mean": -0.388, "standard_error": 0.078, "cells": 128, "mean_from_the_stack_with_no_layer": -0.124}, "r2SCAN": {"vacuum_step_hafnia_less_silica_eV": -1.186, "slab_gap_eV": 4.039, "highest_filled_state_shares": {"Si": 0.0, "O": 0.94, "Hf": 0.01, "Mg": 0.0, "Dy": 0.05}, "lowest_empty_state_shares": {"Si": 0.0, "O": 0.4, "Hf": 0.6, "Mg": 0.0, "Dy": 0.0}, "threshold_shift_V": -0.187, "largest_force_left_eV_per_angstrom": 0.111, "dopants": {"Dy": {"effective_coordination_number": 4.84, "oxygen_bond_angstrom": 2.258, "share_of_its_oxygens_on_Si": 0.44, "share_of_its_oxygens_on_Hf": 0.5}, "Mg": {"effective_coordination_number": 4.14, "oxygen_bond_angstrom": 1.99, "share_of_its_oxygens_on_Si": 0.35, "share_of_its_oxygens_on_Hf": 0.71}}, "Si_O_Si_bridges": 43, "oxygens_on_one_Si": 9, "O_O_bonds": 0}, "structure_from_the_learned_potentials": {"cell_angstrom": [10.5, 10.5, 29.0], "elements": "Si Si Si O Si O Si O O O O Si Si Si Si O O Si O Si Si O O Si O Si O O Si O O Si O Si O Si Si O Si Si Si O O O O O O O O Si O O O O Si O O O O O O O O O O O O O O O O O O Hf Hf O O O O O O O O O Hf O O O O O O O O Hf O O O Hf O Hf O O Hf O Hf Hf Hf O O O Hf O O Hf Hf O O Hf O O Hf Hf O O O Hf Hf O O Hf Hf O Hf O O O O Hf Hf O O Hf O O Mg O O O Dy O Mg O O O O Mg Dy Dy O Dy O Mg", "tags": "101111000111011101011101101001101000010001110000010101001001000001010111211112112111222122212111221211221122222222112222112121111211212112121221111111111111111111", "positions_angstrom": [[2.813, 6.527, 11.701], [4.583, 10.281, 6.389], [5.523, 7.49, 11.45], [0.733, 0.666, 11.318], [9.388, 9.074, 13.572], [8.094, 3.77, 10.376], [7.96, 3.932, 8.774], [3.571, 0.845, 5.631], [2.392, 4.998, 7.893], [2.257, 2.809, 11.017], [5.818, 6.971, 9.925], [8.353, 6.612, 12.192], [2.43, 1.911, 6.148], [2.236, 1.213, 11.323], [5.39, 2.666, 10.718], [3.066, 0.593, 10.084], [4.439, 0.126, 7.992], [1.386, 3.786, 11.987], [9.932, 1.533, 7.647], [8.977, 3.773, 11.746], [9.964, 10.308, 10.901], [2.957, 0.893, 12.703], [4.771, 2.489, 9.17], [1.666, 8.045, 14.103], [5.246, 4.026, 11.456], [3.667, 1.329, 8.793], [2.181, 5.147, 12.141], [2.744, 3.464, 5.72], [8.448, 7.494, 6.946], [9.539, 4.485, 15.365], [1.957, 7.66, 12.5], [3.612, 7.319, 6.676], [1.205, 3.064, 13.399], [7.721, 10.218, 6.207], [0.664, 5.128, 6.027], [2.115, 6.365, 8.724], [6.062, 6.389, 8.414], [8.945, 2.488, 12.699], [2.249, 4.91, 6.268], [8.604, 1.15, 8.501], [9.87, 1.815, 6.043], [2.988, 6.63, 10.085], [10.471, 8.918, 10.25], [8.879, 6.856, 10.677], [9.361, 3.34, 5.706], [0.924, 1.578, 5.578], [7.606, 2.42, 8.316], [9.434, 7.773, 8.224], [8.337, 8.736, 5.905], [9.991, 7.48, 9.676], [4.711, 6.505, 7.554], [6.065, 1.488, 11.514], [7.852, 10.403, 7.82], [9.078, 9.973, 12.217], [9.651, 4.77, 6.45], [9.295, 4.494, 8.022], [0.643, 6.396, 9.404], [6.132, 10.405, 5.862], [3.072, 6.178, 5.62], [8.419, 5.053, 12.596], [4.128, 8.732, 6.09], [7.008, 7.414, 7.64], [8.808, 6.131, 6.115], [6.715, 4.896, 8.404], [2.352, 7.602, 7.686], [9.177, 7.505, 13.234], [8.712, 0.802, 5.464], [1.301, 6.89, 15.147], [2.51, 1.845, 7.775], [9.008, 0.738, 9.989], [5.174, 8.992, 11.762], [10.478, 4.085, 11.256], [8.644, 1.726, 23.463], [3.296, 7.08, 19.392], [8.552, 10.448, 19.338], [2.093, 8.828, 19.77], [8.336, 9.754, 14.554], [8.614, 3.476, 21.508], [4.51, 6.977, 17.817], [9.38, 5.193, 19.813], [0.959, 8.712, 23.536], [4.647, 8.692, 19.795], [4.181, 5.199, 19.785], [3.837, 4.068, 14.487], [4.768, 5.214, 21.992], [8.647, 8.718, 23.472], [8.611, 10.465, 21.516], [1.756, 6.836, 18.178], [5.888, 3.467, 21.696], [3.398, 1.718, 23.475], [8.617, 6.976, 21.507], [2.102, 1.509, 19.092], [0.644, 6.97, 21.707], [3.196, 3.36, 19.302], [6.784, 6.948, 12.359], [6.964, 6.584, 18.388], [3.4, 8.709, 23.463], [7.358, 6.967, 23.089], [2.432, 9.714, 17.409], [10.024, 5.222, 21.994], [7.033, 3.736, 17.962], [9.499, 3.227, 17.643], [7.352, 3.471, 23.089], [3.365, 6.947, 21.515], [5.568, 5.229, 17.603], [3.349, 10.436, 19.321], [10.024, 8.717, 22.006], [3.358, 10.471, 21.518], [3.359, 3.458, 21.509], [3.398, 5.205, 23.469], [10.024, 1.719, 22.001], [0.957, 1.72, 23.531], [0.954, 5.22, 23.527], [7.355, 10.469, 23.097], [8.664, 7.054, 19.349], [9.801, 7.271, 17.661], [0.636, 3.469, 21.71], [2.109, 10.465, 23.106], [6.208, 8.715, 23.52], [0.637, 10.467, 21.723], [8.52, 3.284, 19.384], [7.875, 3.658, 15.956], [6.203, 5.218, 23.518], [8.6, 1.786, 15.447], [8.644, 5.226, 23.459], [6.077, 8.59, 18.179], [4.079, 9.684, 16.081], [4.472, 1.729, 19.905], [7.352, 1.59, 19.44], [2.107, 6.961, 23.099], [0.796, 8.681, 18.228], [9.877, 1.757, 19.824], [4.767, 1.719, 21.998], [7.437, 8.728, 19.738], [6.205, 1.724, 23.522], [10.137, 0.01, 17.765], [4.476, 3.427, 17.781], [4.776, 8.713, 21.996], [0.604, 2.018, 17.811], [5.883, 10.468, 21.712], [9.947, 8.745, 19.831], [2.108, 3.465, 23.097], [5.89, 6.964, 21.698], [1.597, 3.876, 18.18], [8.732, 0.015, 16.263], [5.633, 8.596, 16.2], [4.857, 0.032, 17.906], [0.438, 9.169, 14.052], [5.514, 4.811, 13.621], [3.037, 8.866, 14.484], [10.215, 2.698, 14.567], [4.608, 0.569, 14.78], [4.364, 6.561, 12.22], [7.512, 10.012, 17.642], [6.721, 3.116, 14.334], [4.123, 9.915, 13.072], [2.959, 2.241, 14.576], [7.333, 1.25, 13.482], [6.363, 5.202, 15.831], [0.521, 5.584, 16.714], [1.153, 2.028, 15.923], [5.741, 1.87, 18.385]]}, "structure_after_r2SCAN": {"cell_angstrom": [10.5, 10.5, 29.0], "elements": "Si Si Si O Si O Si O O O O Si Si Si Si O O Si O Si Si O O Si O Si O O Si O O Si O Si O Si Si O Si Si Si O O O O O O O O Si O O O O Si O O O O O O O O O O O O O O O O O O Hf Hf O O O O O O O O O Hf O O O O O O O O Hf O O O Hf O Hf O O Hf O Hf Hf Hf O O O Hf O O Hf Hf O O Hf O O Hf Hf O O O Hf Hf O O Hf Hf O Hf O O O O Hf Hf O O Hf O O Mg O O O Dy O Mg O O O O Mg Dy Dy O Dy O Mg", "tags": "101111000111011101011101101001101000010001110000010101001001000001010111211112112111222122212111221211221122222222112222112121111211212112121221111111111111111111", "positions_angstrom": [[2.881, 6.558, 11.632], [4.583, 10.281, 6.389], [5.566, 7.559, 11.384], [0.748, 0.601, 11.416], [9.412, 9.036, 13.476], [8.124, 3.758, 10.361], [7.96, 3.932, 8.774], [3.571, 0.845, 5.631], [2.392, 4.998, 7.893], [2.022, 2.855, 10.775], [5.865, 6.921, 9.924], [8.35, 6.635, 12.178], [2.43, 1.911, 6.148], [2.174, 1.309, 11.246], [5.4, 2.654, 10.702], [3.013, 0.601, 10.058], [4.439, 0.126, 7.992], [1.393, 3.874, 11.885], [9.932, 1.533, 7.647], [8.95, 3.814, 11.758], [9.999, 10.28, 10.861], [3.077, 1.159, 12.55], [4.771, 2.489, 9.17], [1.77, 8.187, 13.928], [5.277, 4.026, 11.415], [3.667, 1.329, 8.793], [2.347, 5.128, 12.035], [2.744, 3.464, 5.72], [8.448, 7.494, 6.946], [9.74, 4.49, 15.044], [1.943, 7.658, 12.365], [3.612, 7.319, 6.676], [1.353, 3.099, 13.277], [7.721, 10.218, 6.207], [0.664, 5.128, 6.027], [2.115, 6.365, 8.724], [6.062, 6.389, 8.414], [8.98, 2.475, 12.618], [2.249, 4.91, 6.268], [8.604, 1.15, 8.501], [9.87, 1.815, 6.043], [3.048, 6.651, 10.024], [10.548, 8.925, 10.174], [8.903, 6.873, 10.675], [9.361, 3.34, 5.706], [0.924, 1.578, 5.578], [7.606, 2.42, 8.316], [9.434, 7.773, 8.224], [8.337, 8.736, 5.905], [10.015, 7.483, 9.665], [4.711, 6.505, 7.554], [6.026, 1.447, 11.489], [7.852, 10.403, 7.82], [9.053, 9.846, 12.091], [9.651, 4.77, 6.45], [9.295, 4.494, 8.022], [0.656, 6.382, 9.414], [6.132, 10.405, 5.862], [3.072, 6.178, 5.62], [8.232, 5.062, 12.556], [4.128, 8.732, 6.09], [7.008, 7.414, 7.64], [8.808, 6.131, 6.115], [6.715, 4.896, 8.404], [2.352, 7.602, 7.686], [9.247, 7.439, 13.237], [8.712, 0.802, 5.464], [1.521, 7.075, 15.052], [2.51, 1.845, 7.775], [9.068, 0.75, 9.972], [5.217, 9.079, 11.506], [10.432, 4.334, 11.383], [8.864, 1.72, 23.101], [3.497, 7.082, 19.046], [8.759, 10.439, 19.003], [2.302, 8.834, 19.412], [8.356, 9.736, 14.43], [8.833, 3.471, 21.146], [4.677, 6.979, 17.458], [9.607, 5.204, 19.466], [1.179, 8.706, 23.174], [4.864, 8.703, 19.427], [4.432, 5.188, 19.401], [3.947, 4.239, 14.481], [4.988, 5.208, 21.63], [8.867, 8.713, 23.11], [8.831, 10.46, 21.154], [1.912, 6.779, 17.939], [6.108, 3.462, 21.334], [3.618, 1.713, 23.113], [8.836, 6.971, 21.145], [2.331, 1.509, 18.765], [0.863, 6.965, 21.345], [3.443, 3.336, 18.946], [6.818, 7.108, 12.348], [7.142, 6.605, 18.059], [3.619, 8.704, 23.101], [7.577, 6.962, 22.727], [2.664, 9.679, 17.061], [10.243, 5.217, 21.632], [7.24, 3.81, 17.684], [9.736, 3.31, 17.332], [7.572, 3.466, 22.727], [3.584, 6.942, 21.153], [5.729, 5.242, 17.296], [3.562, 10.425, 18.957], [10.244, 8.712, 21.644], [3.578, 10.465, 21.156], [3.579, 3.453, 21.147], [3.617, 5.2, 23.107], [10.244, 1.714, 21.639], [1.177, 1.715, 23.169], [1.174, 5.214, 23.165], [7.575, 10.464, 22.735], [8.867, 7.053, 18.994], [9.984, 7.259, 17.307], [0.856, 3.464, 21.348], [2.328, 10.46, 22.744], [6.428, 8.71, 23.158], [0.857, 10.462, 21.361], [8.727, 3.307, 19.047], [8.062, 3.735, 15.691], [6.422, 5.213, 23.156], [8.698, 1.811, 15.272], [8.864, 5.221, 23.097], [6.285, 8.575, 17.827], [4.315, 9.745, 15.713], [4.71, 1.713, 19.546], [7.584, 1.598, 19.082], [2.327, 6.956, 22.737], [1.014, 8.651, 17.863], [10.098, 1.769, 19.469], [4.987, 1.714, 21.636], [7.644, 8.724, 19.392], [6.425, 1.719, 23.16], [10.347, 0.002, 17.462], [4.7, 3.378, 17.413], [4.995, 8.708, 21.634], [0.797, 2.036, 17.555], [6.103, 10.463, 21.35], [10.161, 8.722, 19.472], [2.328, 3.46, 22.735], [6.109, 6.958, 21.336], [1.841, 3.863, 17.836], [8.96, 0.048, 16.018], [5.8, 8.599, 15.843], [5.05, 0.066, 17.518], [0.469, 9.228, 13.916], [5.623, 4.914, 13.51], [3.13, 9.084, 14.143], [10.337, 2.62, 14.345], [4.962, 0.643, 14.425], [4.413, 6.66, 12.184], [7.681, 10.036, 17.33], [6.766, 3.147, 14.206], [4.279, 10.176, 12.716], [3.136, 2.369, 14.453], [7.269, 1.221, 13.472], [6.605, 5.306, 15.564], [0.719, 5.562, 16.43], [1.306, 1.952, 15.666], [5.975, 1.84, 18.02]]}, "notes_on_the_results": {"known_limit": "Where our DFT code holds a lanthanide's 4f shell in the core, it uses pslibrary's PAW files with an added f projector. That projector was set by agreement with VASP, so a repeat in VASP isn't wholly independent. "}, "run_times": ["melt and quench of 2 cells with the learned potential PET-MAD, 64 runs (162 atoms): 2,444 to 7,464 s each on 4 vCPUs (AMD EPYC, Intel Xeon).", "r²SCAN relaxation in our DFT code, 128 runs (162 atoms): 111 to 1,557 s each on 16 vCPUs (AMD EPYC, Intel Xeon).", "HSE06 single point in our DFT code, 4 runs (162 atoms): 434 to 1,188 s each on 16 vCPUs (AMD EPYC, Intel Xeon)."]}